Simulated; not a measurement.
{"formula": "Tl3Bi2SbTe6", "space_group": "C2/m", "property": "relaxed structure and formation energy", "method": {"name": "r²SCAN+rVV10", "program": "dft"}, "notes": ["A learned potential took the relaxation's first steps, and DFT finished it. No distortion of lower symmetry was looked for, except any that an order of spins or orbitals brings, so the crystal may be unstable against one.", "The values with spin–orbit coupling rest on a further run, with no atom moved. All the others leave it out. In our tests on four compounds of Pb, formation energies lay 0.12 eV per atom below measured enthalpies on average without the coupling, and 0.03 below with it.", "The hull is built from a list of measured and predicted phases of these elements, in the same method. Most of those were relaxed by a learned potential and then loosely by DFT, which in a few left the potential's cell as it was.", "Without spin–orbit coupling, which lowers free atoms of Tl, Pb, Bi and Po, the cohesive energy is too high.", "A label such as Tl1 counts that element's sites, in the structure's order.", "Our list of phases has no other structure of this formula, so none was compared.", "Its two gaps alone don't show whether spin–orbit coupling has inverted the bands.", "Without spin–orbit coupling, the gap in r²SCAN+rVV10 of a compound of Pb, Bi or Po can be far wider than the real one, as it is in PbTe and Bi₂Te₃.", "With spin–orbit coupling a gap in r²SCAN+rVV10 is usually too narrow, unless the bands are inverted, so it needn't be nearer the real one than the gap without."], "caution": "Some of these results are doubtful; see the notes after them.", "structure": {"cell": {"a": 7.783, "b": 13.482, "c": 8.245, "beta": 108.33}, "sites": [["Tl", "2a", 0, 0, 0], ["Tl", "4g", 0, 0.33, 0], ["Bi", "4h", 0, 0.1662, 0.5], ["Sb", "2d", 0, 0.5, 0.5], ["Te", "4i", 0.2478, 0, 0.7259], ["Te", "8j", 0.238, 0.3362, 0.7233]], "relaxed_in": "r²SCAN+rVV10", "before_relaxation": {"source": "a calculated one from the Alexandria database", "space_group": "C2/m", "cell": {"a": 7.881, "b": 13.644, "c": 8.384, "beta": 108.25}, "sites": [["Tl", "2a", 0, 0, 0], ["Tl", "4g", 0, 0.3304, 0], ["Bi", "4h", 0, 0.1662, 0.5], ["Sb", "2d", 0, 0.5, 0.5], ["Te", "4i", 0.2466, 0, 0.7218], ["Te", "8j", 0.2369, 0.3362, 0.7198]]}}, "values": {"formation_energy_eV_per_atom": -0.311, "energy_above_hull_meV_per_atom": 1, "cohesive_energy_eV_per_atom": 2.81, "band_gap_eV": 0.4, "gap_is_direct": true, "least_direct_gap_eV": 0.4, "density_g_per_cm3": 7.76, "volume_Å3_per_atom": 34.22, "magnetic_order": "none", "formation_energy_with_spin_orbit_eV_per_atom": -0.247, "band_gap_with_spin_orbit_eV": 0.11, "least_direct_gap_with_spin_orbit_eV": 0.24, "dimensions_of_bonding": 3, "is_polar": false, "nearest_neighbours_Å": {"Sb–Te": 3.09, "Bi–Te": 3.15, "Tl–Te": 3.36}, "neighbours": {"Tl1": "6 Te (4 at 3.36 and 2 at 3.40 Å) [TlTe₆ octahedron, angles 82 to 98°]", "Tl2": "6 Te (2 at 3.36, 2 at 3.38 and 2 at 3.39 Å) [TlTe₆ octahedron, angles 82 to 97°]", "Bi": "6 Te at 3.15 Å [BiTe₆ octahedron]", "Sb": "6 Te (4 at 3.09 and 2 at 3.10 Å) [SbTe₆ octahedron]", "Te1": "1 Sb at 3.10 Å, 2 Bi at 3.15 Å and 3 Tl (2 at 3.38 and 1 at 3.40 Å)", "Te2": "1 Sb at 3.09 Å, 2 Bi at 3.15 Å and 3 Tl (2 at 3.36 and 1 at 3.39 Å)"}, "lowest_mixture_of_other_formulas": [{"formula": "TlBiTe2", "space_group": "R-3m", "share_of_atoms": 0.667, "formation_energy_eV_per_atom": -0.345, "structure_is_from": "the Materials Project"}, {"formula": "TlSbTe2", "space_group": "R-3m", "share_of_atoms": 0.333, "formation_energy_eV_per_atom": -0.243, "structure_is_from": "the Materials Project"}], "energy_above_that_mixture_meV_per_atom": 1}, "notes_on_the_results": {"notes": ["With a gap as narrow as this crystal's, r²SCAN+rVV10 can put the wrong valley lowest, as it does in Ge.", "Through its 6 Te, each Tl shares edges with 6 Tl, 4 Bi and 2 Sb, and corners with 4 Bi and 2 Sb. Through its 6 Te, Bi shares edges with 6 Tl, 3 Bi and 3 Sb, and corners with 6 Tl. Through its 6 Te, Sb shares edges with 6 Tl and 6 Bi, and corners with 6 Tl.", "The formation energy is relative to hcp Tl, rhombohedral Bi, rhombohedral Sb and trigonal Te.", "The relaxed crystal is itself among the listed phases, one from Alexandria.", "No moments survive from a start with parallel spins.", "The band gap is direct, at Γ."], "on_the_method": {"known_error": "On compounds with a large volume per atom in our tests, it missed measured formation enthalpies by 0.06 eV per atom and volumes by 1.7% on average. Its competing phases and elements may have used any of our builds. Put on one zero, their energies agreed within 0.13 meV per atom in nine of ten, but about one magnetic run in fifty ended in another state."}}, "run_times": {"relaxation_and_ground_state": ["The learned potential PET-MAD, first guess at the structure, which DFT may not use (12 atoms): 11 s on 4 vCPUs (Intel Xeon).", "r²SCAN+rVV10 single point, 4 runs (12 atoms): from 15 s (32 k-points, light settings) to 27 s (40 k-points) on 4 vCPUs (Intel Xeon), summing to 92 s.", "r²SCAN+rVV10 relaxation, 2 runs (12 atoms): 10 s (100 k-points, 4 steps) and 33 s (45 k-points, 7 steps) on 16 vCPUs.", "r²SCAN+rVV10 single point with band energies, 3 runs (12 atoms, 4×4×4 k-mesh): from 8 s (bands at 23 k-points) to 24 s (bands at 118 k-points) on 16 vCPUs, summing to 43 s.", "r²SCAN+rVV10+SOC single point with band energies, 2 runs (12 atoms, 40 k-points): 12 s (bands at 8 k-points) and 91 s (with a search for the band edges over many further k-points) on 16 vCPUs.", "Together these used 57 vCPU-minutes."]}}